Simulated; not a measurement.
{"formula": "Mn2GeS4", "space_group": "Fd-3m", "property": "orbital make-up of the electronic states", "method": {"name": "r²SCAN, with Löwdin's projections of the states", "program": "our DFT code", "known_error": "In our tests on 61 crystals, our DFT code and VASP agreed within 0.05 eV on a centre and 1 point on a share nine times in ten, but another choice of orbitals often changes a share by 10 to 60% of itself, and typically moves a centre by 0.1 eV, or by 0.3 for an early metal's d and 0.7 for a metal's p."}, "notes": ["Our DFT code projects the states on free atoms' orbitals, made orthogonal by Löwdin's method, and our own script averages over energy, so counts and shares are approximate.", "A shell's centre is the mean energy of the middle 80% of its filled states, over all its element's atoms, and its marks are the means around their 10% and 90% points. Its count includes its share of the bonds, so a formally empty shell has one too.", "Energies are from the Fermi level, and states are counted down to −12 eV, or −17 for Ge 4s, Ge 4p and S 3p. A shell may have gaps between its marks, so its centre is a mean and needn't be a level. Weight in a distant band can pull a mark far out, and the centre too.", "Densities of states are of both spins, and are converged to about 5%, except beside narrow peaks and in dips. Those at the Fermi level are averaged over about 0.1 eV, so beside a steep edge they take in its tail.", "The rest of the states lies in shells that aren't named, such as most elements' outer s, or in no orbital, as between the atoms. Most metals' empty p shells aren't projected on, so their neighbours' counts and shares take in part of that weight.", "The remaining notes are on the crystal's structure and ground state.", "r²SCAN can give a metal moments that are too large, or that the real one lacks, and can choose the wrong order."], "caution": "The crystal's structure or ground state is in some doubt; see the notes after the results.", "values": {"filled_shells": {"Mn 3d": {"electrons_per_atom": 5.3, "centre_eV": -3.01, "lower_mark_eV": -4.6, "upper_mark_eV": -1.0}, "Ge 4s": {"electrons_per_atom": 1.3, "centre_eV": -10.76, "lower_mark_eV": -14.8, "upper_mark_eV": -5.9}, "Ge 4p": {"electrons_per_atom": 2.1, "centre_eV": null, "lower_mark_eV": null, "upper_mark_eV": -2.7}, "S 3p": {"electrons_per_atom": 4.8, "centre_eV": -3.45, "lower_mark_eV": -6.2, "upper_mark_eV": -1.0}}, "states_at_the_fermi_level_per_eV_per_atom": 0.062, "mean_states_per_eV_per_atom_in_ranges_from_the_fermi_level": {"−1.5 to 0 eV": 0.46, "−0.3 to 0 eV": 0.43, "0 to 0.3 eV": 0.036, "0 to 1.5 eV": 0.15}, "shares_at_the_fermi_level_percent": {"S 3p": 57, "Mn 3d": 32, "Ge 4s": 5, "Ge 4p": 1, "the rest": 6}, "states_at_the_fermi_level_per_eV_per_atom_of_its_element": {"Mn 3d": 0.068, "Ge 4s": 0.02, "Ge 4p": 0.005, "S 3p": 0.062}}, "structure": {"origin_choice": 2, "cell": {"a": 10.283}, "sites": [["Mn", "16c", 0, 0, 0], ["Ge", "8b", 0.375, 0.375, 0.375], ["S", "32e", 0.2475, 0.2475, 0.2475]], "relaxed_in": "r²SCAN", "starting_structure": "a calculated one from the Alexandria database"}, "ground_state": {"method": "r²SCAN", "program": "our DFT code", "energy_above_hull_meV_per_atom": 74, "magnetic_order": "antiferromagnetic"}, "notes_on_the_results": {"notes": ["Part of Ge 4p lies far down, among the s bands, which pull its lower mark down to −13.5 eV, and can pull its centre too, which comes out at −7.14 eV, so neither is given as a value.", "Within 1.5 eV of the Fermi level the density of states, per eV and atom and averaged over about 0.1 eV, is highest (0.68) at −0.25 eV. It stays above half of that from −1.08 to −0.12 eV. Within 1.5 eV of the Fermi level it is lowest (0.034) at +0.10 eV.", "The remaining notes are on the crystal's structure and ground state.", "Another structure of this formula, in space group Pnma, lies 74 meV per atom below the crystal.", "The ground state's bands, in r²SCAN, touch or overlap only slightly, and that functional can close a real gap."]}, "run_times": {"this_property": ["Our DFT code, r²SCAN single point with density of states (28 atoms, 100 k-points, 567-point k-mesh for the density of states, spin-polarised): 5.1 min on 16 vCPUs (Intel Xeon)."]}}